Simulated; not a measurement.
{"formula": "TiRhPtIn", "space_group": "I-4m2", "property": "relaxed structure and formation energy", "method": {"name": "r²SCAN", "program": "dft", "known_error": "On alloys and other crystals with few anions or none in our tests, it missed measured formation enthalpies by 0.05 eV per atom and volumes by 1.5% on average. Its competing phases and elements may have used any of our builds. Put on one zero, their energies agreed within 0.13 meV per atom in nine of ten, but about one magnetic run in fifty ended in another state."}, "notes": ["A learned potential took the relaxation's first steps, and DFT finished it. No distortion of lower symmetry was looked for, except any that an order of spins or orbitals brings, so the crystal may be unstable against one.", "The values with spin–orbit coupling rest on a further run, with no atom moved. All the others leave it out.", "The hull is built from a list of measured and predicted phases of these elements, in the same method. Most of those were relaxed by a learned potential and then loosely by DFT, which in a few left the potential's cell as it was.", "In our tests the cohesive energies of 22 transition metals missed by 0.4 eV per atom on average, and a compound carries its elements' errors in proportion.", "The states at the Fermi level are averaged over about 0.1 eV.", "The formation energy is relative to ω-Ti (lower in r²SCAN than its usual form), fcc Rh, fcc Pt and tetragonal In.", "Our list of phases has no other structure of this formula, so none was compared."], "structure": {"cell": {"a": 4.113, "c": 7.495}, "sites": [["Ti", "2a", 0, 0, 0], ["Rh", "2c", 0, 0.5, 0.25], ["Pt", "2d", 0, 0.5, 0.75], ["In", "2b", 0, 0, 0.5]], "relaxed_in": "r²SCAN", "before_relaxation": {"source": "a calculated one from the Alexandria database", "space_group": "I-4m2", "cell": {"a": 4.146, "c": 7.542}, "sites": [["Ti", "2a", 0, 0, 0], ["Rh", "2c", 0, 0.5, 0.25], ["Pt", "2d", 0, 0.5, 0.75], ["In", "2b", 0, 0, 0.5]]}}, "values": {"formation_energy_eV_per_atom": -0.794, "energy_above_hull_meV_per_atom": 25, "cohesive_energy_eV_per_atom": 5.35, "band_gap_eV": 0.0, "states_at_fermi_level_per_eV_per_atom": 0.23, "unenhanced_sommerfeld_coefficient_mJ_per_K2_per_mol_of_atoms": 0.53, "density_g_per_cm3": 12.06, "volume_Å3_per_atom": 15.85, "magnetic_order": "none", "formation_energy_with_spin_orbit_eV_per_atom": -0.785, "band_gap_with_spin_orbit_eV": 0.0, "states_at_fermi_level_with_spin_orbit_per_eV_per_atom": 0.21, "dimensions_of_bonding": 3, "is_polar": false, "nearest_neighbours_Å": {"Rh–In": 2.78, "Ti–Pt": 2.78, "Ti–Rh": 2.78}, "neighbours": {"Ti": "4 Rh at 2.78 Å, 4 Pt at 2.78 Å and 4 In at 2.91 Å [cuboctahedron]", "Rh": "4 Ti at 2.78 Å, 4 In at 2.78 Å and 4 Pt at 2.91 Å [cuboctahedron]", "Pt": "4 Ti at 2.78 Å, 4 In at 2.78 Å and 4 Rh at 2.91 Å [cuboctahedron]", "In": "4 Rh at 2.78 Å, 4 Pt at 2.78 Å and 4 Ti at 2.91 Å [cuboctahedron]"}, "lowest_mixture_of_other_formulas": [{"formula": "Rh2TiIn", "space_group": "I4/mmm", "share_of_atoms": 0.5, "formation_energy_eV_per_atom": -0.773, "structure_is_from": "OQMD"}, {"formula": "Ti3Pt5", "space_group": "Ibam", "share_of_atoms": 0.25, "formation_energy_eV_per_atom": -1.021, "structure_is_from": "the Materials Project"}, {"formula": "PtIn2", "space_group": "Fm-3m", "share_of_atoms": 0.188, "formation_energy_eV_per_atom": -0.608, "structure_is_from": "the Materials Project"}, {"formula": "TiPt", "space_group": "P2_1/m", "share_of_atoms": 0.062, "formation_energy_eV_per_atom": -1.005, "structure_is_by_analogy": true}], "energy_above_that_mixture_meV_per_atom": 25}, "notes_on_the_results": {"notes": ["No lower state came from starting with parallel or opposed spins.", "It has no gap, as the valence and conduction bands overlap, by at least 0.44 eV.", "With spin–orbit coupling it has no gap, as the valence and conduction bands overlap by at least 0.40 eV. Without it there is none, as they overlap by at least 0.44 eV. The two overlaps come from different k-points, so a change in them needn't all be the coupling's."]}, "run_times": {"relaxation_and_ground_state": ["The learned potential PET-MAD, first guess at the structure, which DFT may not use (4 atoms): 14 s on 4 vCPUs (AMD EPYC).", "r²SCAN single point, 7 runs: from 7 s (4 atoms, 600 k-points, light settings) to 23 s (8 atoms, 300 k-points, spin-polarised, light settings) on 4 vCPUs (AMD EPYC), summing to 93 s.", "r²SCAN single point (8 atoms, 300 k-points, spin-polarised, light settings): 10 s on 16 vCPUs (AMD EPYC).", "r²SCAN relaxation (4 atoms, 600 k-points, 5 steps): 13 s on 4 vCPUs (AMD EPYC).", "r²SCAN relaxation (4 atoms, 3,456 k-points, 4 steps): 16 s on 16 vCPUs (AMD EPYC).", "r²SCAN single point with band energies, 3 runs (4 atoms, 800 k-points): from 8 s (bands at 11 k-points) to 25 s (bands at 301 k-points) on 4 vCPUs (AMD EPYC), summing to 45 s.", "r²SCAN single point with band energies (4 atoms, 800 k-points, bands at 918 k-points): 13 s on 16 vCPUs (AMD EPYC).", "r²SCAN single point with density of states (4 atoms, 14×14×14 k-mesh): 21 s on 4 vCPUs (AMD EPYC).", "r²SCAN+SOC single point with density of states (4 atoms, 14×14×14 k-mesh): 18 s on 16 vCPUs (AMD EPYC).", "r²SCAN+SOC single point with band energies (4 atoms, 14×14×14 k-mesh, bands at 12 k-points): 19 s on 16 vCPUs (AMD EPYC).", "Together these used 33 vCPU-minutes."]}}